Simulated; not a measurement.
{"material": "Rh(111) on Si-ended W₅Si₃(110) (W₅Si₃ structure)", "family": "metal films on ceramics with which they would react", "design": {"metal": "Rh(111)", "substrate": "W5Si3(110):Si"}, "interface": "Rh(111) on Si-ended W₅Si₃(110) (W₅Si₃ structure)", "metal_structure": "fcc", "model": "A clean film on a clean face, at 0 K. It is strained to a common cell with at least six of its atoms to a layer, and never to a smaller one or a multiple of that, even where the two lattices match, so it usually meets the face at many different sites. The work of adhesion is the work to part them, or twice the metal's surface energy if that is less. The contact angle follows from it by the Young–Dupré equation.", "method": "r²SCAN+rVV10 with PAW at 450 eV, in the DFT code. The learned potential PET-MAD searched for the face's reconstruction and the film's placing, and DFT relaxed the lowest that it found, with the ceramic's lower half held and the film's outer layers rigid. There is no dipole correction. Each material's crystal and surface energy, and an insulator's band edges, were calculated once beforehand, and aren't among this design's timed runs.", "check_against_measurements": {"summary": "This method failed its check. On 45 pairs that would react, changes in the work of adhesion were 1.3 J/m² from those of liquid drops, mostly read at second hand, where 0.45 was allowed and predicting none gives 0.94. Under half of the large changes had the right sign. The drops' works were divided by 0.78, for temperature. A real drop lies on the products of its reaction, while this film lies on the unreacted crystal. The angle was not scored, and the height and any barrier are unchecked.", "properties": {}}, "warnings": ["This face's ending names its highest atoms, or an ionic crystal's highest cation, which needn't make up its whole outer plane."], "work_of_adhesion_J_per_m2": 4.77, "work_to_part_J_per_m2": 4.77, "work_to_part_before_sides_relax_J_per_m2": 5.46, "work_to_part_by_PET_MAD_J_per_m2": 3.86, "given_back_as_sides_relax_J_per_m2": {"film": 0.56, "ceramic": 0.13}, "contact_angle_degrees": 38, "metal_surface_energy_J_per_m2": 2.67, "ceramic_surface_energy_mean_of_both_faces_J_per_m2": 2.75, "first_layer_above_highest_ceramic_atom_angstrom": 1.55, "first_layer_to_nearest_ceramic_atom": {"Rh–W": {"least_angstrom": 2.63, "mean_angstrom": 3.0, "film_atoms": 16, "film_atoms_near_the_least": 10, "near_means_within_angstrom": 0.35}, "Rh–Si": {"least_angstrom": 2.25, "mean_angstrom": 2.37, "film_atoms": 16, "film_atoms_near_the_least": 15, "near_means_within_angstrom": 0.35}}, "in_the_top_angstrom_of_a_cell_of_the_bare_face": "3 Si", "area_angstrom2": 100.4, "film_principal_strains": [0.0196, -0.0095], "angle_as_laid_between_film_shortest_in_plane_bond_and_face_shortest_repeat_degrees": 9.2, "k_mesh": [4, 2, 1], "crystals": ["W₅Si₃ is indexed in I4/mcm, with a = 9.601 Å, c = 4.930 Å, as DFT relaxed it. It started from the Materials Project's entry mp-31219, which PET-MAD relaxed first."], "structure_relaxed_by_PET_MAD": {"cell_angstrom": [[-5.54, 4.634, 0.0], [-10.588, -9.269, 0.0], [0.0, 0.0, 31.824]], "elements": ["W", "W", "W", "W", "W", "W", "Si", "Si", "Si", "W", "W", "W", "W", "W", "W", "Si", "Si", "Si", "Si", "Si", "Si", "W", "W", "W", "W", "W", "W", "W", "W", "W", "W", "W", "W", "Si", "Si", "Si", "W", "W", "W", "W", "W", "W", "Si", "Si", "Si", "Si", "Si", "Si", "W", "W", "W", "W", "W", "W", "Si", "Si", "Si", "W", "W", "W", "W", "W", "W", "Si", "Si", "Si", "Si", "Si", "Si", "W", "W", "W", "W", "W", "W", "W", "W", "W", "W", "W", "W", "Si", "Si", "Si", "W", "W", "W", "W", "W", "W", "Si", "Si", "Si", "Si", "Si", "Si", "Rh", "Rh", "Rh", "Rh", "Rh", "Rh", "Rh", "Rh", "Rh", "Rh", "Rh", "Rh", "Rh", "Rh", "Rh", "Rh", "Rh", "Rh", "Rh", "Rh", "Rh", "Rh", "Rh", "Rh", "Rh", "Rh", "Rh", "Rh", "Rh", "Rh", "Rh", "Rh", "Rh", "Rh", "Rh", "Rh", "Rh", "Rh", "Rh", "Rh", "Rh", "Rh", "Rh", "Rh", "Rh", "Rh", "Rh", "Rh", "Rh", "Rh", "Rh", "Rh", "Rh", "Rh", "Rh", "Rh", "Rh", "Rh", "Rh", "Rh", "Rh", "Rh", "Rh", "Rh"], "positions_angstrom": [[-6.928, -5.353, 5.769], [-14.151, -5.353, 5.769], [-5.246, -0.719, 5.769], [-10.044, -1.599, 5.77], [-11.727, -6.233, 5.77], [-2.821, -1.599, 5.77], [-12.096, -3.477, 5.5], [-3.191, 1.157, 5.5], [-4.874, -3.477, 5.5], [-9.829, -4.3, 6.568], [-0.924, 0.335, 6.568], [-8.146, 0.335, 6.568], [-8.822, -7.289, 6.569], [-5.456, 1.98, 6.569], [-7.139, -2.654, 6.569], [-7.876, -5.01, 7.984], [-15.098, -5.01, 7.984], [-6.193, -0.375, 7.984], [-9.092, -1.943, 7.984], [-10.774, -6.577, 7.984], [-7.409, 2.692, 7.984], [-11.676, -2.325, 7.965], [-2.771, 2.309, 7.965], [-4.454, -2.325, 7.965], [-12.513, -4.625, 7.967], [-3.608, 0.009, 7.967], [-5.29, -4.625, 7.967], [-8.794, -7.298, 9.3], [-5.428, 1.971, 9.3], [-7.111, -2.663, 9.3], [-9.858, -4.288, 9.299], [-0.952, 0.346, 9.299], [-8.175, 0.346, 9.299], [-12.095, -3.475, 10.248], [-3.19, 1.16, 10.248], [-4.873, -3.475, 10.248], [-9.967, -1.626, 10.334], [-11.65, -6.26, 10.334], [-2.744, -1.626, 10.334], [-7.002, -5.326, 10.335], [-14.224, -5.326, 10.335], [-5.319, -0.691, 10.335], [-7.643, -1.159, 11.352], [-9.326, -5.793, 11.352], [-5.96, 3.476, 11.352], [-8.485, -3.476, 11.352], [-10.168, -8.11, 11.352], [-6.802, 1.159, 11.352], [-13.37, -3.011, 12.373], [-4.474, 1.621, 12.371], [-6.147, -3.014, 12.366], [-10.816, -3.941, 12.374], [-1.919, 0.698, 12.371], [-9.127, 0.697, 12.362], [-11.254, -1.182, 12.482], [-12.943, -5.786, 12.485], [-4.031, -1.153, 12.493], [-8.993, -1.995, 13.381], [-10.695, -6.606, 13.378], [-7.322, 2.677, 13.372], [-7.958, -4.986, 13.382], [-15.192, -4.956, 13.383], [-6.276, -0.348, 13.375], [-8.708, -7.321, 14.777], [-5.359, 1.951, 14.758], [-6.99, -2.72, 14.769], [-9.939, -4.277, 14.774], [-1.067, 0.397, 14.766], [-8.247, 0.371, 14.732], [-12.519, -4.636, 14.804], [-3.634, 0.008, 14.84], [-10.805, -0.02, 14.757], [-11.658, -2.321, 14.816], [-13.396, -6.928, 14.784], [-4.44, -2.32, 14.809], [-7.871, -5.005, 16.122], [-15.16, -4.95, 16.109], [-6.242, -0.382, 16.085], [-9.01, -1.986, 16.094], [-10.788, -6.609, 16.128], [-7.385, 2.721, 16.086], [-11.159, -1.145, 17.306], [-13.006, -5.779, 17.323], [-4.074, -1.208, 17.33], [-10.847, -3.965, 17.159], [-1.971, 0.804, 17.165], [-9.117, 0.637, 17.081], [-13.311, -2.994, 17.167], [-4.53, 1.68, 17.151], [-6.109, -3.126, 17.187], [-8.541, -3.49, 18.104], [-10.118, -8.106, 18.113], [-6.834, 1.177, 18.049], [-7.548, -1.24, 18.115], [-9.335, -5.821, 18.065], [-6.046, 3.586, 18.079], [-3.162, -2.3, 19.345], [-5.911, -2.244, 19.688], [-7.168, -4.615, 19.615], [-8.418, -7.034, 19.78], [-7.354, 0.082, 19.976], [-8.692, -2.166, 19.949], [-9.948, -4.489, 19.801], [-11.155, -6.875, 19.742], [-1.806, -0.002, 19.74], [-10.114, 0.076, 19.449], [-11.361, -2.27, 19.35], [-12.546, -4.621, 19.349], [-13.718, -7.023, 19.371], [-4.478, -0.033, 19.368], [-15.117, -4.782, 19.883], [-5.77, 2.205, 19.848], [-1.888, -1.545, 21.936], [-4.556, -1.527, 21.9], [-5.887, -3.834, 21.935], [-7.175, -6.152, 21.946], [-5.977, 0.767, 22.051], [-7.269, -1.539, 22.047], [-8.591, -3.845, 22.005], [-9.901, -6.146, 21.973], [-11.18, -8.472, 21.975], [-8.776, 0.816, 21.976], [-10.086, -1.497, 21.987], [-11.338, -3.83, 21.967], [-12.624, -6.146, 21.925], [-3.3, 0.783, 21.906], [-13.988, -3.841, 22.03], [-15.289, -6.181, 22.072], [-0.536, -0.758, 24.137], [-3.245, -0.758, 24.137], [-4.538, -3.075, 24.137], [-5.83, -5.392, 24.137], [-4.66, 1.56, 24.137], [-5.953, -0.758, 24.137], [-7.246, -3.075, 24.137], [-8.539, -5.392, 24.137], [-9.832, -7.709, 24.137], [-7.369, 1.56, 24.137], [-8.662, -0.758, 24.137], [-9.954, -3.075, 24.137], [-11.247, -5.392, 24.137], [-12.54, -7.709, 24.137], [-12.663, -3.075, 24.137], [-13.956, -5.392, 24.137], [-3.204, -2.302, 26.324], [-5.912, -2.302, 26.324], [-7.205, -4.619, 26.324], [-8.498, -6.937, 26.324], [-7.328, 0.015, 26.324], [-8.621, -2.302, 26.324], [-9.914, -4.619, 26.324], [-11.206, -6.937, 26.324], [-1.911, 0.015, 26.324], [-10.036, 0.015, 26.324], [-11.329, -2.302, 26.324], [-12.622, -4.619, 26.324], [-13.915, -6.937, 26.324], [-4.62, 0.015, 26.324], [-15.33, -4.619, 26.324], [-6.035, 2.332, 26.324]]}, "structure_relaxed_by_DFT": {"cell_angstrom": [[-5.54, 4.634, 0.0], [-10.588, -9.269, 0.0], [0.0, 0.0, 31.824]], "elements": ["W", "W", "W", "W", "W", "W", "Si", "Si", "Si", "W", "W", "W", "W", "W", "W", "Si", "Si", "Si", "Si", "Si", "Si", "W", "W", "W", "W", "W", "W", "W", "W", "W", "W", "W", "W", "Si", "Si", "Si", "W", "W", "W", "W", "W", "W", "Si", "Si", "Si", "Si", "Si", "Si", "W", "W", "W", "W", "W", "W", "Si", "Si", "Si", "W", "W", "W", "W", "W", "W", "Si", "Si", "Si", "Si", "Si", "Si", "W", "W", "W", "W", "W", "W", "W", "W", "W", "W", "W", "W", "Si", "Si", "Si", "W", "W", "W", "W", "W", "W", "Si", "Si", "Si", "Si", "Si", "Si", "Rh", "Rh", "Rh", "Rh", "Rh", "Rh", "Rh", "Rh", "Rh", "Rh", "Rh", "Rh", "Rh", "Rh", "Rh", "Rh", "Rh", "Rh", "Rh", "Rh", "Rh", "Rh", "Rh", "Rh", "Rh", "Rh", "Rh", "Rh", "Rh", "Rh", "Rh", "Rh", "Rh", "Rh", "Rh", "Rh", "Rh", "Rh", "Rh", "Rh", "Rh", "Rh", "Rh", "Rh", "Rh", "Rh", "Rh", "Rh", "Rh", "Rh", "Rh", "Rh", "Rh", "Rh", "Rh", "Rh", "Rh", "Rh", "Rh", "Rh", "Rh", "Rh", "Rh", "Rh"], "positions_angstrom": [[-6.928, -5.353, 5.769], [-14.151, -5.353, 5.769], [-5.246, -0.719, 5.769], [-10.044, -1.599, 5.77], [-11.727, -6.233, 5.77], [-2.821, -1.599, 5.77], [-12.096, -3.477, 5.5], [-3.191, 1.157, 5.5], [-4.874, -3.477, 5.5], [-9.829, -4.3, 6.568], [-0.924, 0.335, 6.568], [-8.146, 0.335, 6.568], [-8.822, -7.289, 6.569], [-5.456, 1.98, 6.569], [-7.139, -2.654, 6.569], [-7.876, -5.01, 7.984], [-15.098, -5.01, 7.984], [-6.193, -0.375, 7.984], [-9.092, -1.943, 7.984], [-10.774, -6.577, 7.984], [-7.409, 2.692, 7.984], [-11.676, -2.325, 7.965], [-2.771, 2.309, 7.965], [-4.454, -2.325, 7.965], [-12.513, -4.625, 7.967], [-3.608, 0.009, 7.967], [-5.29, -4.625, 7.967], [-8.794, -7.298, 9.3], [-5.428, 1.971, 9.3], [-7.111, -2.663, 9.3], [-9.858, -4.288, 9.299], [-0.952, 0.346, 9.299], [-8.175, 0.346, 9.299], [-12.095, -3.475, 10.248], [-3.19, 1.16, 10.248], [-4.873, -3.475, 10.248], [-9.967, -1.626, 10.334], [-11.65, -6.26, 10.334], [-2.744, -1.626, 10.334], [-7.002, -5.326, 10.335], [-14.224, -5.326, 10.335], [-5.319, -0.691, 10.335], [-7.643, -1.159, 11.352], [-9.326, -5.793, 11.352], [-5.96, 3.476, 11.352], [-8.485, -3.476, 11.352], [-10.168, -8.11, 11.352], [-6.802, 1.159, 11.352], [-13.376, -3.009, 12.375], [-4.475, 1.624, 12.372], [-6.152, -3.012, 12.365], [-10.812, -3.944, 12.372], [-1.914, 0.699, 12.372], [-9.128, 0.697, 12.363], [-11.249, -1.172, 12.474], [-12.94, -5.785, 12.478], [-4.027, -1.147, 12.488], [-8.996, -1.985, 13.363], [-10.702, -6.609, 13.371], [-7.332, 2.673, 13.357], [-7.943, -4.981, 13.367], [-15.189, -4.963, 13.364], [-6.267, -0.35, 13.358], [-8.708, -7.307, 14.761], [-5.365, 1.956, 14.745], [-6.994, -2.713, 14.757], [-9.926, -4.281, 14.756], [-1.063, 0.399, 14.765], [-8.234, 0.368, 14.718], [-12.521, -4.635, 14.783], [-3.629, 0.009, 14.812], [-10.8, -0.021, 14.754], [-11.649, -2.319, 14.785], [-13.39, -6.923, 14.771], [-4.437, -2.315, 14.783], [-7.852, -5.0, 16.102], [-15.143, -4.96, 16.076], [-6.223, -0.386, 16.073], [-9.021, -1.984, 16.069], [-10.789, -6.6, 16.104], [-7.397, 2.725, 16.065], [-11.17, -1.132, 17.306], [-12.991, -5.787, 17.312], [-4.056, -1.188, 17.332], [-10.854, -3.957, 17.115], [-1.993, 0.812, 17.173], [-9.117, 0.659, 17.05], [-13.284, -3.001, 17.122], [-4.509, 1.657, 17.117], [-6.077, -3.097, 17.162], [-8.554, -3.485, 18.056], [-10.073, -8.107, 18.043], [-6.829, 1.185, 18.009], [-7.58, -1.236, 18.065], [-9.316, -5.815, 18.022], [-6.034, 3.586, 18.034], [-3.205, -2.308, 19.375], [-5.932, -2.268, 19.654], [-7.188, -4.645, 19.545], [-8.435, -7.047, 19.739], [-7.375, 0.065, 19.91], [-8.686, -2.192, 19.907], [-9.967, -4.505, 19.755], [-11.186, -6.906, 19.64], [-1.845, -0.014, 19.703], [-10.131, 0.051, 19.405], [-11.372, -2.301, 19.346], [-12.572, -4.635, 19.358], [-13.766, -7.021, 19.377], [-4.521, -0.031, 19.419], [-15.202, -4.753, 19.856], [-5.832, 2.22, 19.816], [-1.876, -1.56, 21.9], [-4.563, -1.543, 21.856], [-5.889, -3.844, 21.884], [-7.18, -6.163, 21.896], [-5.97, 0.746, 21.985], [-7.263, -1.556, 21.994], [-8.584, -3.858, 21.955], [-9.89, -6.166, 21.918], [-11.169, -8.49, 21.929], [-8.765, 0.795, 21.929], [-10.078, -1.509, 21.926], [-11.329, -3.847, 21.913], [-12.608, -6.16, 21.869], [-3.291, 0.773, 21.865], [-13.993, -3.861, 21.974], [-15.275, -6.197, 22.01], [-0.53, -0.773, 24.074], [-3.238, -0.773, 24.074], [-4.531, -3.09, 24.074], [-5.824, -5.407, 24.074], [-4.654, 1.545, 24.074], [-5.946, -0.773, 24.074], [-7.239, -3.09, 24.074], [-8.532, -5.407, 24.074], [-9.825, -7.724, 24.074], [-7.362, 1.545, 24.074], [-8.655, -0.773, 24.074], [-9.948, -3.09, 24.074], [-11.24, -5.407, 24.074], [-12.533, -7.724, 24.074], [-12.656, -3.09, 24.074], [-13.949, -5.407, 24.074], [-3.197, -2.317, 26.261], [-5.906, -2.317, 26.261], [-7.198, -4.634, 26.261], [-8.491, -6.952, 26.261], [-7.321, -0.0, 26.261], [-8.614, -2.317, 26.261], [-9.907, -4.634, 26.261], [-11.2, -6.952, 26.261], [-1.904, -0.0, 26.261], [-10.03, -0.0, 26.261], [-11.322, -2.317, 26.261], [-12.615, -4.634, 26.261], [-13.908, -6.952, 26.261], [-4.613, -0.0, 26.261], [-15.324, -4.634, 26.261], [-6.028, 2.317, 26.261]]}, "notes_on_the_results": {"warnings": ["By PET-MAD's energies of known phases, these two would react, by 0.38 eV an atom. This is their contact before any new phase has grown."]}, "run_times": ["search of a film's placings with PET-MAD (160 atoms): 132 s on 16 vCPUs (AMD EPYC).", "r²SCAN+rVV10 relaxation of a slab, 5 runs (64 to 160 atoms): 31 to 988 s each on 16 vCPUs (Intel Xeon)."]}